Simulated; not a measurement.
{"formula": "NdAuSn", "space_group": "P6_3mc", "property": "surface energy and work function", "of": {"face": "(0 0 0 1)", "terminations": ["half a plane of Nd, with Au at 1.41 Å beneath it as cut", "half a plane of Nd, with Sn at 1.73 Å beneath it as cut"]}, "method": {"name": "r²SCAN on a slab", "program": "our DFT code", "known_error": "In our r²SCAN tests, work functions were 0.2 eV too low on average and up to 0.7 (37 faces of 16 crystals), and five elements' mean surface energies within 21% of measurement; compounds' are untested."}, "notes": ["The surface stress is rough: in our test on one face of a metal, it went from 0.8 to 1.9 N/m with the mesh and the thickness.", "The cut leaves half of one plane on each side, and a face that ends in a whole plane can have very different values.", "The cut breaks 15.4 Nd–Au (3.08 to 3.67 Å), 15.4 Nd–Sn (3.24 to 3.46 Å), 5.1 Au–Sn (3.14 Å) and 5.1 Nd–Nd (3.86 Å) bonds per nm², for the two new faces together.", "The slab's two sides differ, so its energy and stress are their means, and any pair of numbers is in the order of the terminations.", "The slab is bare and stoichiometric. A learned potential (PET-OMat) chose its cut and starting positions, from which r²SCAN relaxed it, with its middle held. A reconstruction may have been missed, and no other thickness was tried.", "The values leave out spin–orbit coupling.", "The remaining notes are on the crystal's structure and ground state.", "Nd is calculated as trivalent, with its 4f electrons held in the core, so their moment and levels are left out. Its PAW file is pslibrary's, regenerated with an added f projector that was set by agreement with VASP.", "The ground state's values with spin–orbit coupling are our DFT code's without it, plus the changes that VASP finds in r²SCAN, since our DFT code can't add it with our PAW files that hold 4f electrons in the core."], "values": {"mean_surface_energy_J_per_m2": 1.22, "work_function_eV": [2.01, 2.57], "mean_tensile_surface_stress_averaged_over_directions_N_per_m": 0.7, "outer_atoms_move_out_from_slab_middle_A": [{"Nd": -0.32}, {"Nd": -0.33}]}, "structure": {"cell": {"a": 4.741, "c": 7.71}, "sites": [["Nd", "2a", 0, 0, 0], ["Au", "2b", "1/3", "2/3", 0.1832], ["Sn", "2b", "1/3", "2/3", 0.7753]], "relaxed_in": "r²SCAN", "starting_structure": "a calculated one from the Materials Project", "slab": {"atoms": 24, "thickness_A": 15.4, "surface_cell": {"a": 4.74, "b": 8.21, "gamma": 90.0}}}, "ground_state": {"method": "r²SCAN", "program": "our DFT code", "energy_above_hull_meV_per_atom": 22, "magnetic_order_without_4f_moments": "none"}, "notes_on_the_results": {"notes": ["Another cut of this face gives 1.29 J/m², as the mean of its two sides.", "The remaining notes are on the crystal's structure and ground state.", "The crystal lies 22 meV per atom above another structure of this formula, one built by analogy with a form of SmAuSn, in space group F-43m."]}, "run_times": {"this_property": ["The learned potential PET-OMat, first guess at the structure, which DFT may not use (6 atoms): 10 s on 4 vCPUs (AMD EPYC).", "The learned potential PET-OMat, screening and relaxations of candidate slabs, 3 runs (at most 112 atoms): from 26 s (1 face) to 2.5 min (12 faces) on 16 vCPUs (Intel Xeon), summing to 3.5 min.", "Our DFT code, r²SCAN relaxation in a fixed cell, 6 runs (cell with vacuum): from 15 s (12 atoms, 64 k-points, 4 steps) to 4.6 min (60 atoms, 16 k-points, 6 steps) on 16 vCPUs (AMD EPYC), summing to 9.8 min.", "Our DFT code, r²SCAN single point, 7 runs: from 35 s (12 atoms, 756 k-points) to 4.0 min (60 atoms, 30 k-points, cell with vacuum) on 16 vCPUs (AMD EPYC), summing to 10 min.", "Our DFT code, r²SCAN single point, 4 runs: from 24 s (6 atoms, 1,296 k-points) to 83 s (6 atoms, 1,536 k-points) on 4 vCPUs (AMD EPYC), summing to 3.8 min.", "Together these used 6.5 vCPU-hours.", "These runs were for 6 cuts of its faces together."]}}